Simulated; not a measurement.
{"formula": "SrAg2TiS4", "space_group": "I222", "property": "phonon spectrum", "method": {"name": "harmonic phonons by finite displacements in r²SCAN", "program": "The DFT code for the forces and phonopy 4.13 for the dynamical matrices, with our own scripts for the force constants, their interpolation and the sums", "known_error": "In our tests of r²SCAN on insulators without moments, the highest optical frequency at Γ, without any longitudinal shift, was typically 1.3% from the measured one (91 crystals) and the entropy at 298 K 1.2% (62), with nine in ten within about 6 and 4%, but one soft polar mode was 30% too low. Those tests had phonopy's usual interpolation, and not this one, which hasn't been tested against measurement. It's least sure for the softest sound waves, which it can make too stiff or too soft, and so for the displacements, above all in layers, chains or molecules."}, "notes": ["The force constants are from frozen waves at 5 distinct wavevectors, on a superlattice that is at least 12 Å across.", "The LO–TO splitting is from Born charges and ε∞ found by perturbation theory with r²SCAN.", "The optical frequencies at Γ are without the shift of the longitudinal modes.", "The sums over the modes are given whether or not the crystal survives to each temperature, and leave out anharmonicity and thermal expansion.", "An instability between the calculated wavevectors could be missed, as could a weak one to a uniform strain.", "The Debye temperature is that of a Debye spectrum with the same mean frequency, and can lie far from the usual one, which rests on the sound waves.", "Wavevectors q are in the reciprocal axes of the conventional cell.", "The remaining notes are on the crystal's structure and ground state.", "r²SCAN puts Cu's and Ag's filled d levels too high, so such a compound's gap is typically 0.6 to 1.1 eV too narrow, and can close."], "structure": {"cell": {"a": 6.631, "b": 7.078, "c": 7.799}, "sites": [["Ag", "4i", 0, 0, 0.3118], ["Sr", "2b", 0.5, 0, 0], ["Ti", "2d", 0, 0.5, 0], ["S", "8k", 0.1899, 0.3065, 0.1687]], "relaxed_in": "r²SCAN", "starting_structure": "a calculated one from the Alexandria database"}, "values": {"has_imaginary_modes": false, "highest_frequency_cm-1": 440, "optical_frequencies_at_gamma_cm-1": [47, 50, 65, 67, 72, 80, 98, 112, 122, 140, 141, 142, 196, 217, 252, 270, 277, 361, 386, 398, 407], "highest_longitudinal_frequency_at_gamma_cm-1": 440, "frequencies_at_zone_boundary_cm-1": {"q = (0, 0, 1)": [24, 30, 46, 60, 62, 67, 76, 79, 86, 97, 102, 126, 135, 135, 144, 168, 185, 258, 272, 279, 370, 409, 432, 438], "q = (0, 1/2, 1/2)": [30, 45, 51, 59, 60, 67, 68, 75, 84, 104, 109, 125, 126, 137, 158, 181, 206, 242, 273, 279, 366, 401, 409, 437], "q = (1/2, 0, 1/2)": [30, 42, 48, 52, 67, 71, 79, 80, 85, 98, 105, 117, 130, 130, 157, 175, 228, 240, 261, 279, 366, 399, 421, 426], "q = (1/2, 1/2, 0)": [33, 38, 46, 54, 57, 72, 75, 81, 90, 92, 100, 118, 129, 130, 154, 191, 223, 247, 255, 276, 365, 407, 417, 423]}, "dispersion_cm-1": {"(ζ, 0, 0)": {"ζ = 0": [0, 0, 0, 47, 50, 65, 72, 76, 80, 98, 121, 122, 140, 141, 142, 196, 217, 252, 276, 277, 361, 386, 407, 433], "ζ = 1/4*": [18, 20, 45, 48, 53, 69, 73, 77, 80, 93, 114, 123, 128, 135, 150, 190, 226, 250, 267, 276, 363, 394, 410, 428], "ζ = 1/2*": [30, 35, 50, 53, 58, 68, 74, 79, 80, 95, 103, 123, 126, 130, 166, 175, 229, 237, 259, 280, 367, 411, 418, 419], "ζ = 3/4*": [27, 32, 51, 54, 65, 68, 68, 76, 84, 97, 101, 120, 134, 135, 156, 180, 190, 256, 258, 283, 370, 411, 426, 431], "ζ = 1": [24, 30, 46, 60, 62, 67, 76, 79, 86, 97, 102, 126, 135, 135, 144, 168, 185, 258, 272, 279, 370, 409, 432, 438]}, "(0, ζ, 0)": {"ζ = 0": [0, 0, 0, 47, 50, 65, 67, 72, 88, 112, 121, 122, 141, 141, 142, 196, 217, 252, 270, 280, 361, 386, 398, 440], "ζ = 1/4*": [19, 21, 41, 41, 60, 64, 65, 71, 85, 106, 116, 123, 133, 141, 152, 190, 225, 236, 274, 279, 363, 391, 403, 438], "ζ = 1/2*": [30, 39, 46, 53, 62, 68, 70, 75, 79, 97, 109, 121, 127, 140, 167, 178, 205, 241, 276, 276, 367, 399, 416, 433], "ζ = 3/4*": [31, 35, 48, 56, 64, 65, 75, 76, 88, 94, 104, 123, 130, 136, 161, 176, 180, 253, 273, 277, 369, 406, 431, 431], "ζ = 1": [24, 30, 46, 60, 62, 67, 76, 79, 86, 97, 102, 126, 135, 135, 144, 168, 185, 258, 272, 279, 370, 409, 432, 438]}, "(0, 0, ζ)": {"ζ = 0": [0, 0, 0, 50, 50, 65, 67, 72, 80, 98, 112, 140, 141, 142, 145, 197, 217, 252, 270, 277, 361, 398, 407, 436], "ζ = 1/4*": [14, 19, 31, 49, 60, 65, 67, 73, 84, 97, 111, 130, 136, 141, 151, 194, 207, 259, 268, 276, 363, 400, 411, 434], "ζ = 1/2*": [23, 35, 35, 50, 63, 69, 72, 89, 95, 97, 108, 112, 129, 139, 154, 182, 192, 264, 269, 275, 367, 404, 420, 432], "ζ = 3/4*": [24, 32, 43, 57, 62, 69, 74, 87, 91, 97, 105, 119, 129, 138, 150, 169, 186, 260, 273, 276, 369, 407, 428, 435], "ζ = 1": [24, 30, 46, 60, 62, 67, 76, 79, 86, 97, 102, 126, 135, 135, 144, 168, 185, 258, 272, 279, 370, 409, 432, 438]}}, "density_of_states": {"bin_width_cm-1": 25, "percent_of_modes": [1, 12, 17, 12, 10, 8, 4, 5, 2, 4, 6, 4, 0, 0, 4, 1, 8, 4]}, "mean_frequency_cm-1": 170, "mean_frequency_by_element_cm-1": {"Ag": 74, "Sr": 82, "Ti": 265, "S": 216}, "debye_temperature_of_the_mean_frequency_K": 326, "widest_gap_cm-1": 78, "branch_groups": [{"branches": 20, "range_cm-1": [0, 283], "kinetic_energy_percent": {"S": 47, "Ag": 30, "Sr": 15}}, {"branches": 1, "range_cm-1": [361, 370], "kinetic_energy_percent": {"S": 99}}, {"branches": 3, "range_cm-1": [386, 440], "kinetic_energy_percent": {"S": 51, "Ti": 49}}], "zero_point_energy_meV_per_atom": 31.6, "vibrational_free_energy_meV_per_atom": {"50 K": 30, "100 K": 24, "200 K": 0, "298 K": -34, "600 K": -183, "1000 K": -438}, "vibrational_entropy_J_per_K_mol_atoms": {"50 K": 7.1, "100 K": 16.2, "200 K": 29.3, "298 K": 38.1, "600 K": 54.8, "1000 K": 67.4}, "isochoric_heat_capacity_J_per_K_mol_atoms": {"50 K": 10.1, "100 K": 16.2, "200 K": 21.3, "298 K": 23.0, "600 K": 24.4, "1000 K": 24.8}, "isochoric_specific_heat_at_298_K_J_per_g_K": 0.385, "mean_on_site_force_constant_N_per_m": {"Ag": 56, "Sr": 40, "Ti": 263, "S": 113}, "rms_displacement_along_one_axis_at_298_K_Å": {"Ag": 0.176, "Sr": 0.14, "Ti": 0.112, "S": 0.133}, "rms_displacement_along_one_axis_at_0_K_Å": {"Ag": 0.055, "Sr": 0.052, "Ti": 0.048, "S": 0.059}, "rms_displacement_by_axis_at_298_K_Å": {"Ag": {"a": 0.159, "b": 0.161, "c": 0.204}, "Sr": {"a": 0.155, "b": 0.144, "c": 0.117}, "Ti": {"a": 0.114, "b": 0.114, "c": 0.11}, "S": {"a": 0.123, "b": 0.13, "c": 0.143}}}, "ground_state": {"method": "r²SCAN", "program": "dft", "energy_above_hull_meV_per_atom": 17, "magnetic_order": "none"}, "notes_on_the_results": {"notes": ["For the interpolation, each force constant, apart from the dipoles' part, which is summed by Ewald's method, is shared among its pair's periodic images, with weights that fall as the seventh power of their distance, and the shares are then adjusted to meet Born and Huang's conditions of rotational invariance and zero stress. That leaves the modes at the superlattice's own wavevectors as they were calculated.", "The zone's boundary is listed only where a wave doubles the cell. The softest mode there has 87% of its kinetic energy on Ag and 11% on S. Ag moves furthest.", "The dispersion's lines are in the reciprocal axes of the conventional cell, and run from Γ up to the wave that doubles the primitive cell. A point with * is interpolated, which is least sure for the lowest branches, and can make a real mode imaginary, or an imaginary one real. At ζ = 0 the longitudinal modes have their shift for that direction."]}, "run_times": {"this_property": ["r²SCAN single point (8 atoms, 360 k-points): 31 s on 4 vCPUs (AMD EPYC).", "r²SCAN single point, 57 runs: from 13 s (8 atoms, 360 k-points) to 52 s (16 atoms, 180 k-points) on 16 vCPUs (AMD EPYC), summing to 29 min.", "r²SCAN DFPT permittivity and Born charges with their ground state (8 atoms, 6×6×6 k-mesh, further k-points of its own for the field's response): 97 s on 16 vCPUs (AMD EPYC).", "phonopy, phonon spectrum and thermal properties from given force constants (8 atoms): 3 s on 4 vCPUs (AMD EPYC).", "phonopy, phonon spectrum and thermal properties from given force constants (8 atoms): 20 s on 1 vCPU (Intel Xeon).", "phonopy, phonon density of states from given force constants (8 atoms): 8 s on 1 vCPU (Intel Xeon).", "phonopy, phonon dispersion from given force constants (8 atoms): 1 s on 1 vCPU (Intel Xeon).", "Together these used 8.2 vCPU-hours."]}}